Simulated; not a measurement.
{"formula": "C17H11N2O4Re", "space_group": "P-1", "property": "Bader charges", "method": {"name": "r²SCAN+rVV10, with Bader's analysis of the density", "program": "our DFT code", "known_error": "In our tests on over 100 crystals, our DFT code's and VASP's mean charges of an element differed by 0.01 e in the median, and by about 0.3 e at most, in perchlorates, where our DFT code's match a calculation with all the electrons."}, "notes": ["Sites are numbered by element in the order of the structure's list, and are given only where an element's atoms differ by 0.05 e or more.", "A Bader charge is not an oxidation state: in a salt it's usually smaller, and in an alloy it also counts how the atoms share the space.", "Our own script averages the atoms' charges, and gives any maximum of the density on a bond between two like atoms of a non-metal or metalloid to those atoms.", "The values leave out spin–orbit coupling.", "The remaining notes are on the crystal's structure and ground state.", "In a crystal of molecules, the gap in r²SCAN+rVV10 was typically 35 to 45% narrower than by G₀W₀ in our tests."], "values": {"mean_charges_e": {"N": -1.35, "H": 0.08, "Re": 1.63, "C": 0.3, "O": -1.22}, "charges_of_unlike_sites_e": {"C1": -0.01, "C2": -0.02, "C3": 0.83, "C4": 0.5, "C5": 0.42, "C6": -0.01, "C7": -0.02, "C8": -0.03, "C9": 0.56, "C10": -0.02, "C11": 0.84, "C12": 0.5, "C13": 0.01, "C14": 0.68, "C15": -0.03, "C16": 0.85, "C17": -0.04}, "mean_basin_volumes_Å3": {"N": 12.5, "H": 6.3, "Re": 13.5, "C": 10.6, "O": 18.7}}, "structure": {"cell": {"a": 6.918, "b": 9.167, "c": 12.251, "alpha": 87.1, "beta": 81.72, "gamma": 77.07}, "sites": [["N", "2i", -0.0008, 0.3322, 0.1756], ["N", "2i", 0.1138, 0.7446, 0.5947], ["H", "2i", 0.0258, 0.3869, 0.6723], ["H", "2i", 0.0646, 0.1714, 0.9216], ["H", "2i", 0.1789, 0.135, 0.3756], ["H", "2i", 0.2796, 0.2136, 0.5447], ["H", "2i", 0.2701, 0.6433, 0.055], ["H", "2i", 0.2712, 0.1837, 0.1448], ["H", "2i", 0.3209, 0.5262, 0.3773], ["H", "2i", 0.3978, 0.6182, 0.5515], ["H", "2i", 0.4279, 0.1238, 0.8504], ["H", "2i", 0.4565, 0.3781, 0.0716], ["H", "2i", 0.4184, 0.6761, 0.2363], ["Re", "2i", 0.1877, 0.8188, 0.7508], ["C", "2i", 0.0141, 0.4062, 0.8778], ["C", "2i", 0.0136, 0.6495, 0.4026], ["C", "2i", 0.0224, 0.0065, 0.2442], ["C", "2i", 0.0724, 0.2099, 0.4321], ["C", "2i", 0.1056, 0.5231, 0.8312], ["C", "2i", 0.1278, 0.2545, 0.5269], ["C", "2i", 0.1332, 0.2605, 0.8846], ["C", "2i", 0.1941, 0.5557, 0.0873], ["C", "2i", 0.1939, 0.3001, 0.1398], ["C", "2i", 0.206, 0.6017, 0.4299], ["C", "2i", 0.2475, 0.8719, 0.8884], ["C", "2i", 0.2505, 0.6521, 0.5259], ["C", "2i", 0.2969, 0.4103, 0.0967], ["C", "2i", 0.3126, 0.4952, 0.7877], ["C", "2i", 0.3341, 0.2349, 0.8442], ["C", "2i", 0.3729, 0.9289, 0.6757], ["C", "2i", 0.4239, 0.3492, 0.7952], ["O", "2i", 0.1579, 0.905, 0.24], ["O", "2i", 0.2838, 0.9052, 0.9722], ["O", "2i", 0.3881, 0.6075, 0.743], ["O", "2i", 0.4871, 0.9943, 0.6305]], "relaxed_in": "r²SCAN+rVV10", "starting_structure": "a measured one from the Crystallography Open Database"}, "ground_state": {"method": "r²SCAN+rVV10", "program": "our DFT code", "energy_above_hull_meV_per_atom": 207, "magnetic_order": "none"}, "notes_on_the_results": {"notes": ["The basins leave out 3% of the cell, where the density is under 0.001 electrons per bohr³.", "The remaining notes are on the crystal's structure and ground state.", "Its volume ends 6% smaller than in the measured structure from which it began. The calculation leaves out thermal and zero-point expansion."]}, "run_times": {"this_property": ["Our DFT code, r²SCAN+rVV10 single point with Bader charges (70 atoms, 60 k-points): 65 s on 16 vCPUs (Intel Xeon)."]}}